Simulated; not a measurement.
{"material": "amorphous Sc₀.₆Sr₀.₄O₀.₇₉N₀.₃₄ on 4H-SiC", "family": "amorphous insulators on GaN and silicon carbide", "design": {"channel": "4H-SiC", "host": "Sc", "guest": "Sr", "share": 0.4, "nitrogen": 0.3}, "what": "one cell of amorphous Sc₀.₆Sr₀.₄O₀.₇₉N₀.₃₄", "formula": "Sc30Sr20N16O41", "method": "Quenched from the melt with the learned potential PET-MAD, which also gave the vibrations, and relaxed with its cell in r²SCAN (our DFT code). The gap with vibrations is from one snapshot, so its difference from the gap at rest is noisy. A gap is at Γ. It passes over one filled level for every 20 anions, and up to as many empty ones that are spread over fewer than ten atoms. The optical permittivity is from r²SCAN in VASP.", "check_against_measurements": {"summary": "Barriers for holes were compared with 18 photoemission values from three groups, mostly of simple oxides on GaN. A change of insulator within one group's values was 0.63 eV off, against 1.03 eV for predicting no change, but among the metal oxides alone it was hardly better than predicting no change. Barriers for electrons failed the same check (1.6 eV off, no better than no change), and oxynitrides, the interface's own dipole and the other properties are unchecked.", "properties": {"barrier for holes": {"bar": "missed, with an error in a change of 0.63 eV, where 0.5 was allowed and predicting no change gives 1.03", "least_change_taken_as_resolved": "0.65 eV"}}, "failed": {"barrier for electrons": "an error in a change of 1.63 eV, against a bar of 0.50 and 1.60 for predicting no change"}}, "known_limit": "Against 12 measured cases on GaN and SiC, ten of this method's conduction edges were within about 0.8 eV, as often high as low. MgO's was about 3 eV too low, and that of an oxide of Al and Ti 1.5 eV too high. So a change in the barrier for electrons between insulators was no better than predicting none.", "caveats": ["By our own rule, a cell is partly crystallised if its cations' strongest Bragg peak is over half a perfect crystal's. Glassy ones have 0.15 to 0.4 of it, and some lie between.", "The hybrid's gaps of these glasses can miss those of real films by about 2 eV either way. Silica's is 9.9 eV against a measured 8.9 (Afanas'ev and Stesmans, 2000), and MgO's barriers on GaN are 2.3 eV for holes and 0.1 for electrons, against a measured 1.2 and 2.8 (Supardan and colleagues, 2019)."], "quench_ps": 13.8, "partly_crystallised": false, "gap_ev": {"r2scan": 2.509, "hse06": 3.217, "dielectric_dependent_pbe0": 3.806, "dielectric_dependent_pbe0_with_vibrations": 3.643}, "cations": {"Sc": {"anions_around": 4.933, "median_bond_angstrom": 2.1}, "Sr": {"anions_around": 5.65, "median_bond_angstrom": 2.557}}, "largest_force_left_ev_angstrom": 0.031, "structure_from_learned_potential": {"lattice_angstrom": [[11.898, 0.0, 0.0], [0.0, 11.898, 0.0], [0.0, 0.0, 11.898]], "sites_fractional": [["Sc", 0.2808, 0.8593, 0.2197], ["O", 0.5475, 0.3356, 0.881], ["O", 0.1781, 0.5206, 0.9543], ["Sc", 0.2712, 0.2375, 0.2022], ["Sr", 0.4987, 0.7971, 0.0514], ["O", 0.1707, 0.5598, 0.5895], ["N", 0.9553, 0.3156, 0.5552], ["Sr", 0.59, 0.7502, 0.6124], ["O", 0.3484, 0.4764, 0.4025], ["O", 0.5229, 0.7903, 0.8478], ["O", 0.885, 0.9136, 0.3762], ["O", 0.3954, 0.0641, 0.597], ["O", 0.2293, 0.9832, 0.4715], ["N", 0.1962, 0.7825, 0.7693], ["Sc", 0.2497, 0.6295, 0.07], ["Sc", 0.9497, 0.5531, 0.2809], ["Sr", 0.3895, 0.643, 0.7915], ["Sr", 0.428, 0.6685, 0.3929], ["Sc", 0.5758, 0.0857, 0.5718], ["Sc", 0.5604, 0.403, 0.713], ["O", 0.9621, 0.7333, 0.9766], ["Sc", 0.7936, 0.2681, 0.6093], ["Sc", 0.2721, 0.1442, 0.4424], ["Sr", 0.4992, 0.3361, 0.2997], ["Sr", 0.4489, 0.9581, 0.7815], ["Sr", 0.6096, 0.5202, 0.9586], ["O", 0.3874, 0.1609, 0.3221], ["Sc", 0.2135, 0.5151, 0.2934], ["N", 0.0741, 0.4454, 0.3646], ["O", 0.8761, 0.4818, 0.1418], ["O", 0.6246, 0.6345, 0.4379], ["N", 0.5231, 0.0898, 0.9421], ["Sc", 0.7222, 0.4959, 0.4772], ["Sc", 0.9995, 0.4878, 0.5374], ["O", 0.595, 0.4038, 0.1251], ["Sr", 0.8221, 0.9877, 0.6783], ["O", 0.4111, 0.2402, 0.1018], ["N", 0.373, 0.7749, 0.5706], ["N", 0.0248, 0.9971, 0.9101], ["Sc", 0.847, 0.6288, 0.0399], ["Sc", 0.3588, 0.0879, 0.0154], ["O", 0.5657, 0.2209, 0.6844], ["Sc", 0.7907, 0.8578, 0.2323], ["Sc", 0.0612, 0.9464, 0.4308], ["Sc", 0.1254, 0.143, 0.9147], ["Sr", 0.3473, 0.2218, 0.7208], ["O", 0.098, 0.5905, 0.1815], ["Sc", 0.6884, 0.0276, 0.0538], ["N", 0.1993, 0.1775, 0.0652], ["O", 0.4053, 0.6017, 0.0018], ["Sc", 0.5691, 0.2458, 0.0549], ["Sc", 0.7791, 0.5705, 0.7356], ["Sc", 0.0298, 0.2832, 0.3875], ["O", 0.616, 0.1447, 0.1992], ["Sc", 0.3898, 0.9248, 0.4866], ["O", 0.979, 0.2428, 0.9741], ["O", 0.6267, 0.91, 0.1841], ["O", 0.5546, 0.0091, 0.4217], ["O", 0.4067, 0.8689, 0.3283], ["O", 0.1541, 0.1821, 0.3228], ["N", 0.2212, 0.2677, 0.55], ["O", 0.0738, 0.8122, 0.5276], ["N", 0.7745, 0.744, 0.7102], ["N", 0.268, 0.0317, 0.8714], ["N", 0.7302, 0.1909, 0.9938], ["O", 0.3837, 0.9655, 0.1314], ["N", 0.8769, 0.5606, 0.4399], ["O", 0.8226, 0.1905, 0.7644], ["Sr", 0.9343, 0.3673, 0.8149], ["Sc", 0.073, 0.2145, 0.6228], ["N", 0.7596, 0.9606, 0.8935], ["Sr", 0.7837, 0.3086, 0.1725], ["Sr", 0.0373, 0.7809, 0.1644], ["Sr", 0.347, 0.3971, 0.9832], ["O", 0.3912, 0.4252, 0.679], ["O", 0.2216, 0.7971, 0.0524], ["Sr", 0.1766, 0.9744, 0.6724], ["Sr", 0.7675, 0.0872, 0.35], ["O", 0.918, 0.2132, 0.2863], ["O", 0.1269, 0.2429, 0.7778], ["O", 0.739, 0.1292, 0.5381], ["O", 0.1312, 0.9202, 0.27], ["O", 0.6169, 0.956, 0.662], ["O", 0.6942, 0.7049, 0.0079], ["O", 0.299, 0.6775, 0.2346], ["Sc", 0.6914, 0.8003, 0.8538], ["Sc", 0.8694, 0.1286, 0.9202], ["O", 0.6834, 0.3976, 0.3501], ["N", 0.8509, 0.6995, 0.2109], ["Sr", 0.033, 0.0852, 0.1714], ["N", 0.7185, 0.422, 0.6352], ["Sc", 0.9003, 0.8948, 0.9678], ["O", 0.5865, 0.5657, 0.7614], ["Sc", 0.2788, 0.4331, 0.5504], ["Sc", 0.2048, 0.7277, 0.6013], ["Sr", 0.68, 0.5737, 0.2425], ["Sc", 0.176, 0.888, 0.9097], ["N", 0.8547, 0.9678, 0.118], ["O", 0.9448, 0.5364, 0.6931], ["O", 0.2611, 0.4092, 0.1731], ["O", 0.0243, 0.0575, 0.5668], ["Sc", 0.6332, 0.1779, 0.8418], ["Sr", 0.8775, 0.7487, 0.5097], ["O", 0.8203, 0.5252, 0.8975], ["Sr", 0.0682, 0.3991, 0.0822], ["Sc", 0.5028, 0.0185, 0.2613], ["Sr", 0.0586, 0.6341, 0.8263]]}, "structure_after_r2scan": {"lattice_angstrom": [[11.888, 0.048, 0.092], [0.048, 11.75, 0.05], [0.092, 0.05, 12.011]], "sites_fractional": [["Sc", 0.2817, 0.8583, 0.2204], ["O", 0.544, 0.3347, 0.8847], ["O", 0.1745, 0.5229, 0.9548], ["Sc", 0.2734, 0.2404, 0.2015], ["Sr", 0.4966, 0.7966, 0.0506], ["O", 0.1697, 0.559, 0.5863], ["N", 0.9543, 0.3159, 0.5517], ["Sr", 0.5858, 0.7388, 0.6189], ["O", 0.3502, 0.4747, 0.4005], ["O", 0.521, 0.7874, 0.8485], ["O", 0.8849, 0.918, 0.3744], ["O", 0.3948, 0.0606, 0.5991], ["O", 0.2298, 0.9814, 0.4716], ["N", 0.195, 0.7826, 0.7685], ["Sc", 0.2481, 0.6293, 0.071], ["Sc", 0.9513, 0.5557, 0.2799], ["Sr", 0.3819, 0.6429, 0.7951], ["Sr", 0.4304, 0.6671, 0.3923], ["Sc", 0.5758, 0.0827, 0.5743], ["Sc", 0.5582, 0.4005, 0.7163], ["O", 0.9632, 0.7329, 0.9777], ["Sc", 0.7954, 0.2674, 0.6127], ["Sc", 0.2704, 0.1445, 0.4389], ["Sr", 0.5057, 0.3324, 0.2986], ["Sr", 0.447, 0.9573, 0.7827], ["Sr", 0.6078, 0.525, 0.957], ["O", 0.3887, 0.1608, 0.3206], ["Sc", 0.2169, 0.5169, 0.2933], ["N", 0.0762, 0.4471, 0.3637], ["O", 0.8794, 0.4835, 0.1431], ["O", 0.6255, 0.6292, 0.4393], ["N", 0.5253, 0.0817, 0.9452], ["Sc", 0.725, 0.4911, 0.4758], ["Sc", 0.0001, 0.4895, 0.5355], ["O", 0.5998, 0.4071, 0.1252], ["Sr", 0.8246, 0.9863, 0.677], ["O", 0.4132, 0.2396, 0.101], ["N", 0.3727, 0.7716, 0.569], ["N", 0.0269, 0.9952, 0.9218], ["Sc", 0.846, 0.6304, 0.0397], ["Sc", 0.3612, 0.0884, 0.0161], ["O", 0.5619, 0.2162, 0.6893], ["Sc", 0.7881, 0.8617, 0.2344], ["Sc", 0.062, 0.9455, 0.4318], ["Sc", 0.1255, 0.1447, 0.9178], ["Sr", 0.3431, 0.221, 0.7194], ["O", 0.1004, 0.5959, 0.1841], ["Sc", 0.6842, 0.0288, 0.0566], ["N", 0.2009, 0.1874, 0.0634], ["O", 0.4033, 0.6004, 0.9993], ["Sc", 0.5706, 0.252, 0.0512], ["Sc", 0.7796, 0.5676, 0.7365], ["Sc", 0.0301, 0.2838, 0.3864], ["O", 0.6173, 0.1454, 0.1962], ["Sc", 0.3915, 0.9237, 0.4868], ["O", 0.9776, 0.2417, 0.9801], ["O", 0.624, 0.9078, 0.1845], ["O", 0.5542, 0.0111, 0.4228], ["O", 0.4062, 0.8702, 0.3289], ["O", 0.155, 0.1821, 0.321], ["N", 0.219, 0.266, 0.5493], ["O", 0.0713, 0.8077, 0.5262], ["N", 0.7745, 0.7426, 0.7104], ["N", 0.2678, 0.0333, 0.873], ["N", 0.7284, 0.1933, 0.99], ["O", 0.3833, 0.9675, 0.1338], ["N", 0.8775, 0.5627, 0.4387], ["O", 0.8288, 0.1907, 0.7637], ["Sr", 0.9404, 0.3664, 0.8184], ["Sc", 0.0701, 0.2136, 0.6218], ["N", 0.7625, 0.9654, 0.8905], ["Sr", 0.7904, 0.3066, 0.1614], ["Sr", 0.0352, 0.7866, 0.1627], ["Sr", 0.3433, 0.3954, 0.9806], ["O", 0.3911, 0.4237, 0.6752], ["O", 0.2226, 0.7993, 0.0535], ["Sr", 0.1807, 0.9759, 0.6721], ["Sr", 0.7668, 0.0973, 0.3519], ["O", 0.9208, 0.2169, 0.2835], ["O", 0.1204, 0.2402, 0.7765], ["O", 0.7385, 0.1295, 0.5405], ["O", 0.1314, 0.9202, 0.2714], ["O", 0.6177, 0.9524, 0.6657], ["O", 0.6967, 0.7113, 0.0023], ["O", 0.3052, 0.6773, 0.2315], ["Sc", 0.6899, 0.806, 0.8496], ["Sc", 0.8691, 0.1278, 0.92], ["O", 0.6896, 0.3904, 0.3508], ["N", 0.8495, 0.7025, 0.2091], ["Sr", 0.0331, 0.0863, 0.1697], ["N", 0.7161, 0.4218, 0.6353], ["Sc", 0.8969, 0.8941, 0.971], ["O", 0.5832, 0.564, 0.7623], ["Sc", 0.2797, 0.4325, 0.5481], ["Sc", 0.204, 0.7273, 0.6009], ["Sr", 0.6827, 0.5715, 0.2444], ["Sc", 0.1754, 0.8877, 0.9109], ["N", 0.8505, 0.9719, 0.118], ["O", 0.9442, 0.5329, 0.6923], ["O", 0.2625, 0.4134, 0.1711], ["O", 0.024, 0.0562, 0.5668], ["Sc", 0.6327, 0.1688, 0.8424], ["Sr", 0.872, 0.7516, 0.5081], ["O", 0.8207, 0.5255, 0.8982], ["Sr", 0.0699, 0.3987, 0.0848], ["Sc", 0.5021, 0.0175, 0.2625], ["Sr", 0.0533, 0.6356, 0.8245]]}, "run_times": ["r²SCAN and HSE06 on the channel's crystal in our DFT code (8 atoms): 8 s on 16 vCPUs (Intel Xeon).", "melt, quench and vibrations of the glass with PET-MAD, 6 runs (107 atoms): 1,844 to 2,069 s each on 4 vCPUs (AMD EPYC).", "r²SCAN relaxation of the glass in our DFT code, 6 runs (107 atoms): 149 to 769 s each on 16 vCPUs (AMD EPYC, Intel Xeon).", "levels of the glass in our DFT code, once with HSE06 and twice with dielectric-dependent PBE0, 6 runs (107 atoms): 296 to 974 s each on 16 vCPUs (AMD EPYC, Intel Xeon).", "melt and quench of the insulator on the channel with PET-MAD, 10 runs (285 atoms): 711 to 4,258 s each on 16 vCPUs (AMD EPYC, Intel Xeon).", "r²SCAN relaxation of the stack in our DFT code, 10 runs (381 atoms): 263 to 419 s each on 16 vCPUs (AMD EPYC)."]}